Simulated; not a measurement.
{"formula": "AgSb2O6", "space_group": "C2/m", "property": "Bader charges", "method": {"name": "r²SCAN, with Bader's analysis of the density", "program": "our DFT code", "known_error": "In our tests on over 100 crystals, our DFT code's and VASP's mean charges of an element differed by 0.01 e in the median, and by about 0.3 e at most, in perchlorates, where our DFT code's match a calculation with all the electrons."}, "notes": ["A Bader charge is not an oxidation state: in a salt it's usually smaller, and in an alloy it also counts how the atoms share the space.", "Our own script averages the atoms' charges, and gives any maximum of the density on a bond between two like atoms of a non-metal or metalloid to those atoms.", "The values leave out spin–orbit coupling.", "The remaining notes are on the crystal's structure and ground state.", "r²SCAN can choose the wrong magnetic order, or give one to a crystal that really has none."], "caution": "The crystal's structure or ground state is in some doubt; see the notes after the results.", "structure": {"cell": {"a": 5.233, "b": 9.238, "c": 4.783, "beta": 95.48}, "sites": [["Ag", "2a", 0, 0, 0], ["Sb", "4h", 0, 0.3312, 0.5], ["O", "4i", 0.3483, 0, 0.2752], ["O", "8j", 0.2029, 0.183, 0.7258]], "relaxed_in": "r²SCAN", "starting_structure": "a calculated one, made by putting other elements into a structure from the Materials Project or the Crystallography Open Database and relaxing it with the learned potential PET-OMat"}, "values": {"mean_charges_e": {"Ag": 1.16, "Sb": 3.04, "O": -1.21}, "mean_basin_volumes_Å3": {"Ag": 15.8, "Sb": 9.1, "O": 13.5}}, "ground_state": {"method": "r²SCAN", "program": "our DFT code", "energy_above_hull_meV_per_atom": 31, "magnetic_order": "antiferromagnetic", "kind_of_order_is_decided_in_this_method": false}, "notes_on_the_results": {"notes": ["The remaining notes are on the crystal's structure and ground state.", "The crystal's relaxation began in space group P-31m with 9 atoms in the primitive cell, and didn't keep that symmetry.", "The magnetic order is undecided, since the states that were compared may fill their orbitals differently.", "Against the structure on which the magnetic orders were first compared, the lowest one's relaxation strains the crystal by up to 5.1% and shifts atoms by up to 0.11 Å.", "Without a U, the gap in r²SCAN of a compound with moments on an open d shell can be several times too narrow."]}, "run_times": {"this_property": ["Our DFT code, r²SCAN single point with Bader charges (18 atoms, 600 k-points, spin-polarised): 50 s on 16 vCPUs (AMD EPYC)."]}}